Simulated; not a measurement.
{"formula": "La5AlS4", "space_group": "I4/m", "property": "band gap", "method": {"name": "HSE06, without phonons or spin–orbit coupling", "program": "dft", "known_error": "In our tests HSE06 closed several narrow gaps, of up to 0.3 eV, and an optical one of 0.75 eV. A zero can also be false where the real crystal has a lower symmetry."}, "notes": ["The calculation keeps the crystal's symmetry, so it could miss a gap that needs orbitals or charges to order, or atoms to pair."], "values": {"band_gap_eV": 0.0}, "structure": {"cell": {"a": 9.474, "c": 5.954}, "sites": [["La", "2a", 0, 0, 0], ["La", "8h", 0.1925, 0.3964, 0], ["Al", "2b", 0, 0, 0.5], ["S", "8h", 0.103, 0.6983, 0]], "relaxed_in": "r²SCAN+rVV10", "starting_structure": "a guess, made by putting other elements into a known structure and scaling its cell"}, "ground_state": {"method": "r²SCAN+rVV10", "program": "dft", "energy_above_hull_meV_per_atom": 71, "band_gap_eV": 0.0, "magnetic_order": "none"}, "run_times": {"this_property": ["HSE06 single point with band energies (10 atoms, 81 k-points, bands at 7 k-points): 25 s on 16 vCPUs (AMD EPYC)."]}}